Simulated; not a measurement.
{"property": "core-level binding energies and their shifts (XPS)", "surface": "Si(100)-(2×1), with one NH₂ and one H on each dimer, and every NH₂ on the same side of the row", "species": "MoO2Cl2 (dichlorodioxomolybdenum), after a reaction on the surface. It is split into Cl2MoO (bonded to the surface's N) and O (bonded to the surface's Si). Within the adsorbate 1 Mo–O bond opened. Within the slab 1 Si–Si bond opened.", "structure_from": "r²SCAN+rVV10 in our DFT code relaxed it, after a search with a learned potential. That search was for the whole adsorbate and met this product on the way, so other products may lie lower, and the barrier to it wasn't calculated. In that functional it lies at -2.43 eV from the clean slab and the free adsorbate.", "series": ["Core levels of the products of the adsorption of compounds of Mo on Si(100)-(2×1), with one NH₂ and one H on each dimer, and every NH₂ on the same side of the row, changing the ligands", "Core levels of the products of the adsorption of MoO2Cl2 on Si(100), changing how the surface is ended"], "slab": "The slab was cut from the bulk crystal, with 7 atomic layers and an H-capped back. The lowest 2 layers and their H are held. The top's arrangement is the lowest in DFT of several that annealing with the learned potential PET-MAD-S proposed. Here its cell has 56 Si, 28 H, 4 N, Mo, 2 O and 2 Cl in all, on 1.18 nm², which makes 0.85 of the added species per nm².", "definition": "A binding energy is the energy that takes one electron out of that atom's core shell, with the other electrons relaxed and the nuclei held, as in the main line of an X-ray photoelectron spectrum (XPS). It counts from the clean face's vacuum level, with the substrate's own lines held where they are on the clean face, as spectra are aligned in practice. A measured spectrum counts from the sample's Fermi level, and so lies several eV lower, so it's the distances between the lines here, the substrate's included, that compare with one. A shift is this line less the other, so that a positive one is a higher binding energy. Its initial-state part is the change in the depth of the shell's Kohn–Sham level without a hole, and its final-state part is the rest, which is negative where the hole is better screened. Satellites, multiplets and vibrations are left out.", "method": "Plane-wave PAW DFT in VASP 6.6.1, in r²SCAN, HSE06 and PBEsol, all on that one structure, with a cutoff of 450 eV, real-space projectors, Gaussian smearing of 0.05 eV, a shifted 2×2 mesh, and the Coulomb kernel cut off across the vacuum. The PAW files are Si_GW, H, N_GW, Mo_sv, O and Cl_GW. Each energy is the difference of two self-consistent total energies, with and without the hole (ΔSCF). The hole is spherical and has no spin, and the rest of the core is frozen. The runs have no spin. The electron leaves the slab. Our own classical correction turns the thin slab, with a hole in every cell, into a thick solid with one hole. It treats the hole as a charge in a layered dielectric (after Komsa and Pasquarello, Phys. Rev. Lett. 110, 095505, 2013), whose permittivity is the slab's own answer to a field in r²SCAN. With a hole the bands' fillings are held, with few or no empty bands, so VASP's warnings of too few bands and of their order are expected. The energy is minimised until a step gains under 3 meV, or for at most 16 steps (twice, if those still gain over 30), in PBEsol from the ground state's orbitals, and then in each other functional from the last one's. That aims at the state which grows out of the ground state, though where the hole pulls an empty level down, electrons can drift into it. HSE06 took one point of that mesh, plus r²SCAN's change from there to the whole mesh. Charges are Bader's, from critic2, and count the hole's own. They're only a rough guide to a shift, since a hole makes its atom's basin swell, and the border between two atoms of one element moves easily. So a species' gain of Bader electrons overstates what the hole draws from the slab, most of all where its atom is bonded to the surface. A bond here is a distance within about 0.4 Å of the sum of two covalent radii.", "scale": "", "known_errors": "Our lab check was on bare and ended faces of Si, Ge, diamond and SiC, small organic molecules on Si and Ge, and bare III–V faces. r²SCAN missed 31 measured shifts between two lines of one element in one sample by 0.12 eV on average, or 25% of their mean size (HSE06 by 0.12 eV and PBEsol by 0.14 eV), and by 0.6 at most, and had the right sign in 24 of the 25 of 0.2 eV or more. It missed 6 distances between lines of unlike elements by 0.17 eV on average, or 0.06% (HSE06 by 0.16 eV and PBEsol by 0.24 eV), and by 0.3 at most. In a change of those from one species or surface to another it missed by 0.23 eV, or 25% of the changes' mean size. That met our own marks. It had no case like this one, with such a species on this sort of substrate, so these values' errors may be larger. A transition metal's own line in a compound is less sure: r²SCAN missed 6 measured shifts of Ti, Cr, Fe and Co between gases by 0.45 eV on average, or 18% (HSE06 by 0.30 eV). The scale of Mo is set in a metallic crystal, and carries over to other materials less well. On such scales r²SCAN's binding energies of gases were off from measurements by -0.1 to +0.1 eV for Sn, -1.2 to -0.3 eV for Ti, -1.1 to -0.3 eV for Cr, +0.3 to +0.4 eV for Fe and +0.2 to +0.9 eV for Co (at most 0.3%), and no other element was tested. A distance between such a line and another element's has that error too, and shifts between like compounds should be surer. On the molecules by which we chose the PAW files, r²SCAN's shifts differed on average from those of all-electron PySCF, whose whole core relaxes, by 0.17 eV for Mo (3%; 4 molecules; 0.04 eV in the final-state part alone), 0.03 eV for O (2%; 8 molecules; 0.05 eV in the final-state part alone), 0.09 eV for Cl (3%; 7 molecules; 0.03 eV in the final-state part alone), 0.18 eV for Si (7%; 6 molecules; 0.11 eV in the final-state part alone) and 0.04 eV for N (1%; 8 molecules; 0.02 eV in the final-state part alone). In tests on a few insulators and semiconductors, a line moved by 0.03 eV on average and 0.16 at most with the holes twice as far apart, at the same coverage (21 holes, in PBEsol); by 0.03 eV on average and 0.10 at most with a thicker slab (9 holes, in PBEsol); by 0.01 eV on average and 0.08 at most with a finer k-mesh (15 holes, in PBEsol); by 0.03 eV on average and 0.13 at most with a cutoff of 600 eV and exact projectors (9 holes, in r²SCAN). No shift of a surface species from a free molecule was checked against measurements, and such a one also has the error of the face's vacuum level. The lines are for this coverage, and include the field of the species in the other cells. In three PBEsol tests outside metals, a quarter of the coverage moved a line by 0.14 to 0.37 eV, or 14 to 27% of the species' change to the vacuum level. A line also depends on its structure: bonds 0.02 Å shorter moved one molecule's Hf 4f by 0.22 eV.", "substrate": {"about": "Its own lines are of a hole on one atom near the clean slab's middle, which is only 6 Å under its outermost atoms, moved by their initial-state shifts to the mean of that element's atoms there.", "binding_energy_eV": {"Si 2p3/2": {"r²SCAN": 103.25, "HSE06": 103.36, "PBEsol": 103.39}}, "standard_deviation_of_those_atoms'_levels_in_r²SCAN_eV": {"Si": 0.16}, "electronic_permittivity_in_the_slab's_middle_in_r²SCAN": 11.4, "change_of_the_vacuum_level_from_the_clean_face's_in_r²SCAN_eV": 1.57}, "lines": [{"line": "Mo 3d5/2", "atom": "Mo1", "which_is": "Mo in Cl2MoO, bonded to O and 2 Cl, and to 2 N of the surface", "atoms_like_it_with_itself": 1, "bond_lengths_ang": {"O": [1.65], "Cl": [2.35, 2.39], "surface N": [2.2, 2.36]}, "height_over_the_clean_face's_outermost_heavy_atom_ang": 1.1, "doubt": "Its energy was slow to settle, probably as electrons drifted into a level that the hole pulls down. So every functional's value may include some or all of that transfer, and a measured line may be split, or lie higher. ", "binding_energy_eV": {"r²SCAN": 233.75, "HSE06": 234.11, "PBEsol": 233.58}, "shifts": [{"from": "free MoO2Cl2's Mo bonded to 2 O and 2 Cl", "eV": {"r²SCAN": -5.87, "HSE06": -6.17, "PBEsol": -5.56}, "initial-state_part_in_r²SCAN_eV": -3.7, "final-state_part_in_r²SCAN_eV": -2.17}], "in_r²SCAN": {"bader_charge_without_and_with_the_hole_e": [1.93, 1.78], "species'_gain_of_bader_electrons_with_the_hole": 0.49, "correction_for_the_hole's_images_already_included_eV": 2.89}}, {"line": "O 1s", "atom": "O2", "which_is": "O, bonded to 2 Si of the surface", "atoms_like_it_with_itself": 1, "bond_lengths_ang": {"surface Si": [1.66, 1.67]}, "height_over_the_clean_face's_outermost_heavy_atom_ang": -1.1, "binding_energy_eV": {"r²SCAN": 535.56, "HSE06": 535.51, "PBEsol": 535.6}, "shifts": [{"from": "free MoO2Cl2's O bonded to Mo", "eV": {"r²SCAN": -2.83, "HSE06": -2.93, "PBEsol": -2.86}, "initial-state_part_in_r²SCAN_eV": -1.64, "final-state_part_in_r²SCAN_eV": -1.19}], "in_r²SCAN": {"bader_charge_without_and_with_the_hole_e": [-1.64, -0.98], "species'_gain_of_bader_electrons_with_the_hole": 0.2, "correction_for_the_hole's_images_already_included_eV": 2.59}}, {"line": "Cl 2p3/2", "atom": "Cl3", "which_is": "Cl in Cl2MoO, bonded to Mo", "atoms_like_it_with_itself": 2, "bond_lengths_ang": {"Mo": [2.39]}, "height_over_the_clean_face's_outermost_heavy_atom_ang": 1.9, "binding_energy_eV": {"r²SCAN": 201.65, "HSE06": 201.52, "PBEsol": 201.89}, "shifts": [{"from": "free MoO2Cl2's Cl bonded to Mo", "eV": {"r²SCAN": -4.89, "HSE06": -5.07, "PBEsol": -4.68}, "initial-state_part_in_r²SCAN_eV": -3.29, "final-state_part_in_r²SCAN_eV": -1.6}], "in_r²SCAN": {"bader_charge_without_and_with_the_hole_e": [-0.63, 0.05], "species'_gain_of_bader_electrons_with_the_hole": 0.29, "range_of_the_like_atoms'_initial-state_shifts_from_this_one_eV": [0.0, 0.3], "correction_for_the_hole's_images_already_included_eV": 3.04}}, {"line": "O 1s", "atom": "O4", "which_is": "O in Cl2MoO, bonded to Mo", "atoms_like_it_with_itself": 1, "bond_lengths_ang": {"Mo": [1.65]}, "height_over_the_clean_face's_outermost_heavy_atom_ang": 2.0, "binding_energy_eV": {"r²SCAN": 534.85, "HSE06": 534.68, "PBEsol": 535.12}, "shifts": [{"from": "free MoO2Cl2's O bonded to Mo", "eV": {"r²SCAN": -3.54, "HSE06": -3.76, "PBEsol": -3.34}, "initial-state_part_in_r²SCAN_eV": -1.84, "final-state_part_in_r²SCAN_eV": -1.7}], "in_r²SCAN": {"bader_charge_without_and_with_the_hole_e": [-0.78, -0.5], "species'_gain_of_bader_electrons_with_the_hole": 0.34, "correction_for_the_hole's_images_already_included_eV": 2.95}}, {"line": "Si 2p3/2", "atom": "Si5", "which_is": "surface Si bonded to H and 2 Si, and to O of the species", "atoms_like_it_with_itself": 1, "bond_lengths_ang": {"H": [1.49], "Si": [2.35, 2.36], "species O": [1.67]}, "height_over_the_clean_face's_outermost_heavy_atom_ang": -1.6, "binding_energy_eV": {"r²SCAN": 104.51, "HSE06": 104.62, "PBEsol": 104.5}, "shifts": [{"from": "the substrate's own line", "eV": {"r²SCAN": 1.26, "HSE06": 1.26, "PBEsol": 1.11}, "initial-state_part_in_r²SCAN_eV": 0.63, "final-state_part_in_r²SCAN_eV": 0.63}], "in_r²SCAN": {"bader_charge_without_and_with_the_hole_e": [1.46, 0.45], "correction_for_the_hole's_images_already_included_eV": 2.55}}, {"line": "N 1s", "atom": "N6", "which_is": "surface N bonded to 2 H and Si, and to Mo of the species", "atoms_like_it_with_itself": 2, "bond_lengths_ang": {"H": [1.02, 1.02], "Si": [1.8], "species Mo": [2.36]}, "height_over_the_clean_face's_outermost_heavy_atom_ang": 0.1, "binding_energy_eV": {"r²SCAN": 403.04, "HSE06": 403.03, "PBEsol": 403.12}, "in_r²SCAN": {"bader_charge_without_and_with_the_hole_e": [-1.56, -1.46], "range_of_the_like_atoms'_initial-state_shifts_from_this_one_eV": [0.0, 0.13], "correction_for_the_hole's_images_already_included_eV": 2.71}}, {"line": "Si 2p3/2", "atom": "Si7", "which_is": "surface Si bonded to N and 2 Si, and to O of the species", "atoms_like_it_with_itself": 1, "bond_lengths_ang": {"N": [1.78], "Si": [2.32, 2.33], "species O": [1.66]}, "height_over_the_clean_face's_outermost_heavy_atom_ang": -1.8, "binding_energy_eV": {"r²SCAN": 104.8, "HSE06": 104.92, "PBEsol": 104.78}, "shifts": [{"from": "the substrate's own line", "eV": {"r²SCAN": 1.55, "HSE06": 1.56, "PBEsol": 1.39}, "initial-state_part_in_r²SCAN_eV": 0.92, "final-state_part_in_r²SCAN_eV": 0.63}], "in_r²SCAN": {"bader_charge_without_and_with_the_hole_e": [1.29, 0.66], "correction_for_the_hole's_images_already_included_eV": 2.56}}], "agreement_of_the_functionals": {"shifts_whose_sign_they_agree_on": 6, "shifts_whose_sign_they_disagree_on": 0, "their_mean_span": "0.30 eV, or 9% of the shifts' mean size"}, "clean_face's_top_atoms'_binding_energies_in_r²SCAN_eV": ["N bonded to 2 H and Si, 0.0 Å deep: 402.50", "Si bonded to N and 3 Si, 1.7 Å deep: 103.94", "Si bonded to H and 3 Si, 1.7 Å deep: 103.53", "Si bonded to 4 Si, 2.9 Å deep: 103.11"], "structure": {"about": "In Å, with z along the outward normal. The atoms with lines are numbered, and the rest of the species and the slab's nearest atoms follow.", "cell_ang": [[10.872, 0.0, 0.0], [0.0, 10.872, 0.0], [0.0, 0.0, 23.0]], "atoms": ["Mo1 0.00 0.00 0.00", "O2 0.09 -1.84 -2.11", "Cl3 -1.14 -1.93 0.82", "O4 -0.54 1.23 0.96", "Si5 1.17 -3.02 -2.61", "N6 1.40 1.62 -1.00", "Si7 -1.05 -0.86 -2.81", "Cl 2.08 -0.96 0.50", "H 2.19 1.66 -0.35", "H 0.84 2.45 -0.84", "H 1.75 -3.64 -1.39", "N -1.73 -0.07 -1.36", "Si 1.96 1.48 -2.70", "Si 0.16 0.72 -4.01", "Si -2.63 -2.10 -3.98", "Si 2.77 -1.94 -3.95", "Si 0.03 -4.63 -3.92", "H -2.09 0.86 -1.55", "H -2.45 -0.62 -0.89", "H -3.23 -3.24 -0.36", "H 4.19 -0.52 -1.38", "Si 3.72 -0.16 -2.75"]}, "run_times": ["the ground state of a slab in VASP, in PBEsol and then r²SCAN, with its answer to a field (93 atoms): 485 s on 16 vCPUs (AMD EPYC).", "the ground state of a slab in VASP, in PBEsol and then r²SCAN and then HSE06 (93 atoms): 574 s on 16 vCPUs (Intel Xeon).", "a core hole of a slab in VASP, in PBEsol and then r²SCAN, 7 runs (93 atoms): 225 to 1,069 s each on 16 vCPUs (AMD EPYC, Intel Xeon).", "a core hole of a slab in VASP, in PBEsol and then r²SCAN and then HSE06, 7 runs (93 atoms): 344 to 852 s each on 16 vCPUs (AMD EPYC, Intel Xeon)."]}